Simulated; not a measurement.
{"formula": "Ba2PtGa3", "space_group": "Pmm2", "property": "plasma frequency and Fermi velocity", "method": {"name": "r²SCAN", "program": "The DFT code and BoltzTraP2 26.3.1", "known_error": "In our tests on 28 metals, its plasma frequencies missed the measured ones by 13% in the median and were mostly too high, most of all in the magnets Fe and FeSn, at 1.7 and 2.6 times the measured."}, "notes": ["BoltzTraP2 interpolated the bands from 4996 irreducible k-points. The sums over the Fermi surface are at 300 K, without spin–orbit coupling. The plasma frequency is Drude's, unscreened. All electrons are taken to have one mean free path λ, which isn't calculated. Correlations that make electrons heavier are left out.", "These are the figures of the magnetic order that is given, and can change much with that order."], "caution": "The crystal's structure or ground state is in some doubt; see the notes after the results.", "structure": {"cell": {"a": 4.386, "b": 4.939, "c": 7.665}, "sites": [["Ba", "1a", 0, 0, 0], ["Ba", "1c", 0.5, 0, 0.483], ["Pt", "1b", 0, 0.5, 0.3239], ["Ga", "1b", 0, 0.5, 0.6553], ["Ga", "1d", 0.5, 0.5, 0.1593], ["Ga", "1d", 0.5, 0.5, 0.821]], "relaxed_in": "r²SCAN", "starting_structure": "a calculated one from the Alexandria database"}, "values": {"plasma_frequency_eV": 2.65, "rms_fermi_velocity_1e5_m_per_s": 4.36, "resistivity_times_mean_free_path_1e-16_ohm_m2": 36.3, "lowest_plasma_frequency_eV": 0.82, "highest_plasma_frequency_eV": 3.6, "resistivity_times_mean_free_path_along_best_axis_1e-16_ohm_m2": 19.6, "resistivity_times_mean_free_path_along_worst_axis_1e-16_ohm_m2": 188}, "ground_state": {"method": "r²SCAN", "program": "dft", "energy_above_hull_meV_per_atom": 70, "magnetic_order": "antiferromagnetic"}, "notes_on_the_results": {"notes": ["The plasma frequency is 3.60 eV along a, 2.72 along c and 0.82 along b, with a root mean square of 2.65. On their own k-mesh, these sums have 0.39 states per eV and atom at the Fermi level.", "The resistivity times λ is 19.6 × 10⁻¹⁶ Ω m² along a, 37.9 along c and 188 along b, with a harmonic mean of 36.3.", "The remaining notes are on the crystal's structure and ground state.", "Only some starts reach its moments, and DFT often gives such a metal moments that the real one lacks, so this one's may not be real."]}, "run_times": {"this_property": ["r²SCAN single point with band energies, 18 runs (12 atoms, 288 k-points, spin-polarised): from 37 s (bands at 48 k-points) to 3.1 min (bands at 833 k-points) on 16 vCPUs (AMD EPYC), summing to 35 min.", "BoltzTraP2, band interpolation and Boltzmann transport, 5 runs (12 atoms): from 5 s (16 bands, 48 irreducible k-points) to 34 s (18 bands, 1,904 irreducible k-points) on 4 vCPUs (AMD EPYC), summing to 62 s.", "BoltzTraP2, band interpolation and Boltzmann transport (12 atoms, 18 bands, 4,996 irreducible k-points): 97 s on 32 vCPUs (AMD EPYC).", "Together these used 10 vCPU-hours."]}}